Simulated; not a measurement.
{"material": "HfH₂ on c-BN(001)", "family": "contacts to nitride semiconductors", "design": {"semiconductor": "c-BN", "face": "(001)", "contact": "HfH2"}, "name": "HfH₂ on c-BN(001)", "semiconductor": "c-BN", "semiconductor_face": "(001)", "contact": "HfH2", "contact_structure": "relaxed from COD 2310961", "contact_space_group": "I4/mmm", "spin": "none, so any magnetic order is left out", "terminating_element": null, "segregated_element": null, "method": "Periodic cells of alternating semiconductor and contact, each with two interfaces and its own orientation of the contact, which takes the strain. The learned potential PET-MAD chose each cell's endings and arrangement. Our DFT code then relaxed all but the semiconductor's middle in r²SCAN (PAW, 480 eV). A barrier joins r²SCAN's Fermi level to the bulk's HSE06 band edges through the electrostatic potential in that middle, with spin–orbit coupling in the valence edge. It and the interface energy are means of the cell's two interfaces. The interface energy is against the bulk semiconductor and the strained contact, whose strain energy is the learned potential's, at the chemical potentials given, which are in the middle of any range that is left free, and against the pure element for any added atoms. That with no reservoir has each cell at the potentials that favour it least, of those that the two crystals allow. A relaxation has settled once its forces are under 0.12 eV/Å and the next step promises under 0.03 eV, or once they are under 0.35 eV/Å and two steps have gained under 0.03 eV.", "check_against_measurements": {"summary": "This method failed its comparison with measurements on such contacts. Against published electron barriers of 13 contacts on GaN and AlN, it was 1.16 eV off (root mean square), though studies of n-type and p-type layers differ by more than that among themselves. Within one study, the difference between two contacts was 1.00 eV off, which is worse than the 0.42 eV of predicting none. AlGaN₂, BN, most compounds and interface energies are unchecked. That comparison came before the search was made to favour stoichiometric faces, and a rerun of most of its cases was still worse than predicting none. The calculated gaps of GaN and AlN are 3.15 and 5.61 eV, against a measured 3.43 (Liu et al., MRS Proceedings) and 6.02 (Physical Review B 82, 075208, 2010). So these values are this method's, and aren't known to be a real contact's.", "properties": {}}, "notes": ["every interface is clean and at 0 K; the search lets the outer 3 to 4 Å of each crystal mix, which for a reactive metal can take up most or all of the contact, as that may be only 11 Å thick", "the search is short and can miss the lowest arrangement, and the barriers have no image lowering or band bending", "the k-mesh is shifted to leave out the zone's centre, so states at a band's very edge aren't sampled; a negative barrier means that the Fermi level lies in the band, and its size is rough", "VASP supplied the band edges' small steps from the k-mesh to the true extrema, and the spin–orbit shift", "in choosing the cells, any more or less N than a stoichiometric face has was priced at whichever end of the semiconductor's range of chemical potentials favours it least"], "caution": "Some of these results are doubtful; see the notes after them.", "electron_barrier_eV": 3.09, "hole_barrier_eV": 2.69, "hse06_band_gap_eV": 5.78, "interface_energy_J_per_m2": 2.92, "interface_energy_with_no_reservoir_J_per_m2": 3.64, "values_are": "means over the cells", "cells_without_a_result": 0, "barrier_standard_error_eV": 0.35, "barrier_standard_error_is": "from the difference between a cell's two interfaces", "chemical_potentials_against_the_elements_eV": {"B": -1.32, "N": -1.32, "Hf": -0.8, "H": -0.4}, "cells": [{"contact_face": "(110)", "contact_strains_percent": [4.3, -5.1], "area_angstrom2": 52.2, "formula": "H51B72Hf29N78", "electron_barrier_eV": 3.36, "hole_barrier_eV": 2.42, "interface_energy_J_per_m2": 2.02, "k_mesh": [6, 4, 1], "largest_force_eV_per_angstrom": 0.192, "relaxation_settled": true, "thickest_mixed_layer_angstrom": 0.2, "contact_atoms": 80, "contact_atoms_over_3.6_angstrom_from_the_semiconductors": 49, "structure_from_the_learned_potential": {"lattice_angstrom": [[-5.11, 0.0, 0.0], [-2.555, -10.22, 0.0], [1.301, -3.51, 31.227]], "species": ["Hf", "Hf", "Hf", "Hf", "Hf", "H", "H", "H", "H", "H", "H", "H", "H", "H", "H", "Hf", "Hf", "Hf", "Hf", "Hf", "N", "N", "N", "N", "N", "N", "N", "B", "B", "B", "B", "B", "B", "B", "B", "N", "N", "N", "N", "N", "N", "N", "N", "B", "B", "B", "B", "B", "B", "B", "B", "N", "N", "N", "N", "N", "N", "N", "N", "B", "B", "B", "B", "B", "B", "B", "B", "N", "N", "N", "N", "N", "N", "N", "N", "B", "B", "B", "B", "B", "B", "B", "B", "N", "N", "N", "N", "N", "N", "N", "N", "B", "B", "B", "B", "B", "B", "B", "B", "N", "N", "N", "N", "N", "N", "N", "N", "B", "B", "B", "B", "B", "B", "B", "B", "N", "N", "N", "N", "N", "N", "N", "N", "B", "B", "B", "B", "B", "B", "B", "B", "N", "N", "N", "N", "N", "N", "N", "N", "B", "B", "B", "B", "B", "B", "B", "B", "N", "N", "N", "N", "N", "N", "N", "N", "B", "B", "B", "B", "B", "B", "B", "B", "N", "N", "N", "N", "H", "N", "N", "N", "Hf", "Hf", "Hf", "Hf", "H", "H", "H", "H", "H", "H", "H", "H", "H", "H", "Hf", "Hf", "Hf", "Hf", "Hf", "H", "H", "H", "H", "H", "H", "H", "H", "H", "H", "Hf", "Hf", "Hf", "Hf", "Hf", "H", "H", "H", "H", "H", "H", "H", "H", "H", "H", "Hf", "Hf", "Hf", "Hf", "Hf", "H", "H", "H", "H", "H", "H", "H", "H", "H", "H"], "cartesian_positions_angstrom": [[-5.17, -7.578, -12.127], [-2.61, -5.511, -12.014], [-5.155, -3.399, -11.969], [-2.592, -1.437, -11.942], [-2.587, -9.57, -11.955], [-3.916, -6.56, -10.931], [-1.316, -4.482, -10.851], [-3.903, -4.478, -10.831], [-6.502, -6.6, -10.832], [-3.744, -8.447, -10.802], [-3.866, -0.376, -10.778], [-1.29, -0.382, -10.769], [-6.514, -8.477, -10.768], [-3.847, -2.456, -10.729], [-1.327, -2.446, -10.728], [-5.168, -5.598, -9.736], [-5.091, -9.486, -9.603], [-2.581, -3.683, -9.368], [-5.116, -1.341, -9.337], [-2.742, -7.201, -9.2], [-4.841, -7.587, -8.722], [-1.358, -5.245, -8.165], [-3.767, -5.231, -8.162], [-6.416, -10.127, -8.149], [-3.798, -10.149, -8.132], [-1.282, -2.555, -8.117], [-3.845, -2.548, -8.113], [-5.433, -7.643, -7.258], [-5.117, -5.153, -7.246], [-5.11, -10.217, -7.244], [-2.551, -10.149, -7.242], [-5.118, -2.604, -7.229], [-2.56, -2.502, -7.227], [-2.555, -5.158, -7.218], [-2.177, -7.657, -6.992], [-5.128, -8.929, -6.347], [-5.116, -3.868, -6.34], [-2.558, -1.256, -6.32], [-5.128, -6.4, -6.33], [-5.099, -1.269, -6.313], [-2.559, -3.844, -6.317], [-2.552, -8.92, -6.279], [-2.556, -6.39, -6.247], [-3.836, -1.277, -5.409], [-1.266, -1.267, -5.422], [-3.832, -3.849, -5.415], [-3.848, -8.919, -5.419], [-1.286, -3.837, -5.415], [-3.842, -6.408, -5.401], [-6.367, -8.954, -5.382], [-6.373, -6.373, -5.367], [-3.838, -2.564, -4.518], [-1.275, -2.552, -4.523], [-3.839, -10.213, -4.518], [-3.838, -5.119, -4.507], [-3.841, -7.665, -4.503], [-3.831, 0.0, -4.501], [-1.275, -5.105, -4.497], [-6.376, -7.666, -4.494], [-5.107, -10.222, -3.603], [-5.103, -7.667, -3.593], [-5.107, -5.103, -3.599], [-2.56, -10.218, -3.605], [-2.556, -7.667, -3.599], [-2.557, -5.107, -3.6], [-2.554, -2.556, -3.613], [-5.113, -2.557, -3.61], [-5.11, -8.942, -2.71], [-5.11, -6.387, -2.71], [-5.11, -3.832, -2.71], [-2.555, -8.942, -2.71], [-2.555, -6.387, -2.71], [-2.555, -3.832, -2.71], [-2.555, -1.278, -2.71], [-5.11, -1.278, -2.71], [-1.278, -1.278, -1.807], [-3.832, -8.942, -1.807], [-3.832, -6.387, -1.807], [-3.832, -1.278, -1.807], [-6.387, -8.942, -1.807], [-6.387, -6.387, -1.807], [-1.278, -3.832, -1.807], [-3.832, -3.832, -1.807], [-1.278, 0.0, -0.903], [-3.832, -7.665, -0.903], [-3.832, -5.11, -0.903], [-3.832, 0.0, -0.903], [-6.387, -7.665, -0.903], [-6.387, -5.11, -0.903], [-1.278, -2.555, -0.903], [-3.832, -2.555, -0.903], [-5.11, -2.555, 0.0], [0.0, 0.0, 0.0], [-2.555, -7.665, 0.0], [-2.555, -2.555, 0.0], [-2.555, 0.0, 0.0], [-5.11, -7.665, 0.0], [-5.11, -5.11, 0.0], [-2.555, -5.11, 0.0], [-5.11, -1.278, 0.903], [-2.555, -8.942, 0.903], [-2.555, -6.387, 0.903], [-2.555, -1.278, 0.903], [-5.11, -8.942, 0.903], [-5.11, -6.387, 0.903], [-5.11, -3.832, 0.903], [-2.555, -3.832, 0.903], [-3.832, -3.832, 1.807], [-3.832, -1.278, 1.807], [-6.387, -8.942, 1.807], [-1.278, -3.832, 1.807], [-1.278, -1.278, 1.807], [-3.832, -8.942, 1.807], [-3.832, -6.387, 1.807], [-6.387, -6.387, 1.807], [-3.832, -2.555, 2.71], [-3.832, 0.0, 2.71], [-6.387, -7.665, 2.71], [-1.278, -2.555, 2.71], [-1.278, 0.0, 2.71], [-3.832, -7.665, 2.71], [-3.832, -5.11, 2.71], [-6.387, -5.11, 2.71], [-2.554, -5.104, 3.6], [-2.556, -2.542, 3.606], [-2.554, -0.0, 3.616], [-5.111, -5.111, 3.602], [-5.109, -2.554, 3.608], [0.002, 0.0, 3.615], [-2.554, -7.666, 3.607], [-5.108, -7.673, 3.608], [-2.561, -3.827, 4.49], [-5.116, -3.838, 4.497], [-2.554, -1.268, 4.518], [-2.553, -6.39, 4.509], [-5.111, -6.399, 4.511], [-2.553, -8.94, 4.523], [-5.101, -1.274, 4.517], [-5.109, -8.941, 4.526], [-1.288, -3.827, 5.382], [-3.838, -3.825, 5.383], [-3.838, -6.371, 5.387], [-6.378, -6.364, 5.391], [-1.273, -1.272, 5.408], [-3.824, -1.284, 5.421], [-6.39, -8.941, 5.423], [-3.822, -8.956, 5.434], [-1.291, -5.102, 6.273], [-1.283, -2.562, 6.285], [-3.841, -5.109, 6.282], [-3.842, -2.571, 6.287], [-1.26, -0.013, 6.349], [-3.812, -7.656, 6.341], [-6.377, -10.199, 6.357], [-6.388, -7.679, 6.359], [-2.533, -7.374, 7.085], [-2.603, -5.071, 7.201], [-5.088, -5.102, 7.207], [-2.526, -2.56, 7.207], [-5.166, -2.598, 7.222], [-5.067, -0.116, 7.266], [-5.124, -10.212, 7.284], [-5.124, -7.664, 7.321], [-5.125, -3.858, 8.092], [-2.56, -3.837, 8.092], [-5.148, -6.328, 8.104], [-2.593, -1.319, 8.125], [-2.529, -9.388, 8.14], [-5.112, -1.373, 8.137], [-2.556, -6.406, 8.152], [-4.949, -8.913, 8.256], [-3.844, -2.662, 9.319], [-1.298, -5.017, 9.323], [-1.32, -0.296, 9.358], [-3.998, -7.211, 9.523], [-5.14, -3.872, 10.655], [-2.579, -3.867, 10.669], [-2.492, -1.723, 10.69], [-5.117, -6.0, 10.702], [-2.657, -5.997, 10.704], [-5.176, -1.742, 10.716], [-2.586, -8.046, 10.856], [-2.592, -9.989, 10.919], [-5.094, -9.975, 10.941], [-5.16, -8.071, 10.962], [-1.298, -2.862, 11.855], [-3.864, -4.888, 11.859], [-6.438, -6.955, 11.945], [-3.844, -0.825, 11.949], [-3.836, -8.992, 12.066], [-2.551, -10.048, 13.228], [-2.56, -1.864, 13.145], [-5.143, -3.886, 13.112], [-2.608, -5.906, 13.14], [-5.155, -7.948, 13.222], [-5.139, -10.037, 13.229], [-5.142, -1.861, 13.142], [-2.576, -3.885, 13.106], [-5.129, -5.913, 13.136], [-2.56, -7.946, 13.233], [-6.408, -8.994, 14.402], [-1.298, -0.861, 14.387], [-3.855, -2.889, 14.346], [-1.305, -4.898, 14.344], [-3.864, -6.908, 14.386], [-2.583, -7.955, 15.59], [-5.122, -10.032, 15.589], [-5.126, -1.879, 15.578], [-2.588, -3.904, 15.573], [-5.152, -5.913, 15.586], [-5.134, -7.954, 15.592], [-2.59, -10.028, 15.592], [-2.584, -1.878, 15.579], [-5.123, -3.906, 15.571], [-2.566, -5.916, 15.585], [-6.413, -6.941, 16.803], [-3.86, -8.976, 16.788], [-3.859, -0.844, 16.776], [-1.298, -2.914, 16.785], [-3.855, -4.907, 16.806], [-2.57, -5.926, 18.03], [-5.134, -7.966, 18.01], [-2.579, -10.025, 17.957], [-2.602, -1.893, 17.958], [-5.131, -3.906, 18.028], [-5.134, -5.929, 18.025], [-2.582, -7.967, 18.008], [-5.146, -10.02, 17.961], [-5.112, -1.888, 17.974], [-2.567, -3.913, 18.028]]}, "structure_relaxed_in_r2scan": {"lattice_angstrom": [[-5.11, 0.0, 0.0], [-2.555, -10.22, 0.0], [1.323, -3.442, 31.494]], "species": ["Hf", "Hf", "Hf", "Hf", "Hf", "H", "H", "H", "H", "H", "H", "H", "H", "H", "H", "Hf", "Hf", "Hf", "Hf", "Hf", "N", "N", "N", "N", "N", "N", "N", "B", "B", "B", "B", "B", "B", "B", "B", "N", "N", "N", "N", "N", "N", "N", "N", "B", "B", "B", "B", "B", "B", "B", "B", "N", "N", "N", "N", "N", "N", "N", "N", "B", "B", "B", "B", "B", "B", "B", "B", "N", "N", "N", "N", "N", "N", "N", "N", "B", "B", "B", "B", "B", "B", "B", "B", "N", "N", "N", "N", "N", "N", "N", "N", "B", "B", "B", "B", "B", "B", "B", "B", "N", "N", "N", "N", "N", "N", "N", "N", "B", "B", "B", "B", "B", "B", "B", "B", "N", "N", "N", "N", "N", "N", "N", "N", "B", "B", "B", "B", "B", "B", "B", "B", "N", "N", "N", "N", "N", "N", "N", "N", "B", "B", "B", "B", "B", "B", "B", "B", "N", "N", "N", "N", "N", "N", "N", "N", "B", "B", "B", "B", "B", "B", "B", "B", "N", "N", "N", "N", "H", "N", "N", "N", "Hf", "Hf", "Hf", "Hf", "H", "H", "H", "H", "H", "H", "H", "H", "H", "H", "Hf", "Hf", "Hf", "Hf", "Hf", "H", "H", "H", "H", "H", "H", "H", "H", "H", "H", "Hf", "Hf", "Hf", "Hf", "Hf", "H", "H", "H", "H", "H", "H", "H", "H", "H", "H", "Hf", "Hf", "Hf", "Hf", "Hf", "H", "H", "H", "H", "H", "H", "H", "H", "H", "H"], "cartesian_positions_angstrom": [[-5.167, -7.582, -12.223], [-2.606, -5.524, -12.095], [-5.156, -3.446, -12.048], [-2.601, -1.453, -12.03], [-2.601, -9.586, -12.04], [-3.874, -6.615, -10.973], [-1.29, -4.526, -10.913], [-3.91, -4.52, -10.901], [-6.481, -6.617, -10.937], [-3.783, -8.495, -10.86], [-3.877, -0.393, -10.848], [-1.312, -0.4, -10.846], [-6.508, -8.503, -10.863], [-3.853, -2.469, -10.797], [-1.333, -2.465, -10.798], [-5.156, -5.656, -9.758], [-5.139, -9.519, -9.637], [-2.579, -3.688, -9.416], [-5.128, -1.406, -9.38], [-2.656, -7.285, -9.27], [-5.095, -7.597, -8.728], [-1.351, -5.234, -8.175], [-3.788, -5.232, -8.183], [-6.429, -10.14, -8.162], [-3.814, -10.139, -8.17], [-1.291, -2.565, -8.132], [-3.845, -2.564, -8.131], [-5.066, -7.649, -7.246], [-5.121, -5.145, -7.275], [-5.117, -10.227, -7.273], [-2.566, -10.152, -7.266], [-5.12, -2.626, -7.248], [-2.565, -2.497, -7.247], [-2.566, -5.163, -7.243], [-2.598, -7.646, -7.048], [-5.114, -8.92, -6.361], [-5.118, -3.877, -6.34], [-2.568, -1.252, -6.329], [-5.116, -6.405, -6.348], [-5.119, -1.27, -6.332], [-2.566, -3.842, -6.328], [-2.56, -8.923, -6.278], [-2.556, -6.392, -6.242], [-3.851, -1.269, -5.434], [-1.279, -1.27, -5.44], [-3.835, -3.844, -5.433], [-3.849, -8.94, -5.396], [-1.291, -3.844, -5.434], [-3.846, -6.385, -5.38], [-6.384, -8.932, -5.402], [-6.385, -6.39, -5.382], [-3.84, -2.557, -4.528], [-1.282, -2.554, -4.531], [-3.841, -10.217, -4.515], [-3.843, -5.111, -4.504], [-3.85, -7.665, -4.497], [-3.829, 0.01, -4.516], [-1.273, -5.112, -4.508], [-6.382, -7.664, -4.5], [-5.112, -10.223, -3.61], [-5.117, -7.666, -3.593], [-5.114, -5.105, -3.604], [-2.559, -10.22, -3.615], [-2.561, -7.666, -3.603], [-2.558, -5.108, -3.609], [-2.559, -2.556, -3.625], [-5.116, -2.556, -3.624], [-5.11, -8.942, -2.71], [-5.11, -6.387, -2.71], [-5.11, -3.832, -2.71], [-2.555, -8.942, -2.71], [-2.555, -6.387, -2.71], [-2.555, -3.832, -2.71], [-2.555, -1.278, -2.71], [-5.11, -1.278, -2.71], [-1.278, -1.278, -1.807], [-3.832, -8.942, -1.807], [-3.832, -6.387, -1.807], [-3.832, -1.278, -1.807], [-6.387, -8.942, -1.807], [-6.387, -6.387, -1.807], [-1.278, -3.832, -1.807], [-3.832, -3.832, -1.807], [-1.278, 0.0, -0.903], [-3.832, -7.665, -0.903], [-3.832, -5.11, -0.903], [-3.832, 0.0, -0.903], [-6.387, -7.665, -0.903], [-6.387, -5.11, -0.903], [-1.278, -2.555, -0.903], [-3.832, -2.555, -0.903], [-5.11, -2.555, 0.0], [0.0, 0.0, 0.0], [-2.555, -7.665, 0.0], [-2.555, -2.555, 0.0], [-2.555, 0.0, 0.0], [-5.11, -7.665, 0.0], [-5.11, -5.11, 0.0], [-2.555, -5.11, 0.0], [-5.11, -1.278, 0.903], [-2.555, -8.942, 0.903], [-2.555, -6.387, 0.903], [-2.555, -1.278, 0.903], [-5.11, -8.942, 0.903], [-5.11, -6.387, 0.903], [-5.11, -3.832, 0.903], [-2.555, -3.832, 0.903], [-3.832, -3.832, 1.807], [-3.832, -1.278, 1.807], [-6.387, -8.942, 1.807], [-1.278, -3.832, 1.807], [-1.278, -1.278, 1.807], [-3.832, -8.942, 1.807], [-3.832, -6.387, 1.807], [-6.387, -6.387, 1.807], [-3.832, -2.555, 2.71], [-3.832, 0.0, 2.71], [-6.387, -7.665, 2.71], [-1.278, -2.555, 2.71], [-1.278, 0.0, 2.71], [-3.832, -7.665, 2.71], [-3.832, -5.11, 2.71], [-6.387, -5.11, 2.71], [-2.556, -5.104, 3.608], [-2.556, -2.55, 3.609], [-2.555, -0.002, 3.618], [-5.111, -5.101, 3.606], [-5.11, -2.55, 3.61], [0.001, -0.003, 3.616], [-2.554, -7.668, 3.613], [-5.11, -7.669, 3.615], [-2.558, -3.829, 4.5], [-5.116, -3.829, 4.502], [-2.56, -1.273, 4.516], [-2.551, -6.391, 4.509], [-5.112, -6.392, 4.512], [-2.554, -8.943, 4.524], [-5.105, -1.272, 4.517], [-5.103, -8.942, 4.531], [-1.286, -3.835, 5.401], [-3.84, -3.817, 5.399], [-3.838, -6.377, 5.397], [-6.378, -6.361, 5.407], [-1.28, -1.272, 5.412], [-3.829, -1.289, 5.428], [-6.389, -8.944, 5.43], [-3.818, -8.952, 5.446], [-1.292, -5.107, 6.298], [-1.288, -2.557, 6.283], [-3.843, -5.109, 6.282], [-3.841, -2.563, 6.303], [-1.27, -0.012, 6.341], [-3.814, -7.66, 6.353], [-6.38, -10.205, 6.348], [-6.387, -7.682, 6.358], [-2.53, -7.398, 7.099], [-2.619, -5.078, 7.205], [-5.08, -5.1, 7.22], [-2.519, -2.567, 7.213], [-5.18, -2.579, 7.223], [-5.069, -0.106, 7.245], [-5.132, -10.21, 7.277], [-5.123, -7.668, 7.343], [-5.128, -3.842, 8.1], [-2.57, -3.841, 8.097], [-5.146, -6.335, 8.124], [-2.589, -1.325, 8.132], [-2.529, -9.329, 8.057], [-5.12, -1.342, 8.139], [-2.563, -6.406, 8.153], [-4.966, -8.929, 8.249], [-3.861, -2.673, 9.306], [-1.306, -5.008, 9.326], [-1.359, -0.261, 9.346], [-3.974, -7.124, 9.585], [-5.157, -3.853, 10.722], [-2.553, -3.84, 10.732], [-2.516, -1.721, 10.756], [-5.133, -5.956, 10.776], [-2.633, -5.962, 10.765], [-5.137, -1.752, 10.794], [-2.549, -8.025, 10.89], [-2.557, -9.957, 10.925], [-5.113, -9.934, 10.96], [-5.154, -8.034, 10.987], [-1.287, -2.846, 11.953], [-3.852, -4.853, 11.941], [-6.415, -6.938, 12.051], [-3.833, -0.786, 12.033], [-3.82, -8.967, 12.099], [-2.537, -10.008, 13.321], [-2.547, -1.827, 13.256], [-5.124, -3.851, 13.224], [-2.598, -5.874, 13.254], [-5.124, -7.926, 13.319], [-5.123, -10.001, 13.319], [-5.129, -1.826, 13.251], [-2.573, -3.855, 13.222], [-5.108, -5.88, 13.257], [-2.556, -7.927, 13.329], [-6.389, -8.962, 14.515], [-1.282, -0.825, 14.493], [-3.842, -2.845, 14.47], [-1.289, -4.86, 14.47], [-3.845, -6.888, 14.519], [-2.556, -7.92, 15.726], [-5.107, -9.996, 15.716], [-5.111, -1.836, 15.708], [-2.572, -3.858, 15.705], [-5.13, -5.872, 15.717], [-5.124, -7.921, 15.73], [-2.569, -9.994, 15.715], [-2.568, -1.835, 15.707], [-5.111, -3.859, 15.708], [-2.554, -5.873, 15.72], [-6.395, -6.884, 16.951], [-3.838, -8.952, 16.925], [-3.84, -0.805, 16.91], [-1.285, -2.86, 16.93], [-3.838, -4.867, 16.95], [-2.556, -5.882, 18.192], [-5.116, -7.92, 18.168], [-2.55, -9.981, 18.121], [-2.59, -1.836, 18.133], [-5.108, -3.86, 18.187], [-5.115, -5.884, 18.192], [-2.562, -7.921, 18.166], [-5.133, -9.979, 18.121], [-5.09, -1.835, 18.136], [-2.564, -3.863, 18.189]]}}, {"contact_face": "(103)", "contact_strains_percent": [4.3, -3.7], "area_angstrom2": 39.2, "formula": "H36B51Hf18N52", "electron_barrier_eV": 3.24, "hole_barrier_eV": 2.54, "interface_energy_J_per_m2": 3.25, "rough_electron_barriers_at_the_semiconductors_upper_and_lower_faces_from_the_field_in_its_middle_eV": [2.72, 3.75], "k_mesh": [6, 4, 1], "largest_force_eV_per_angstrom": 0.261, "relaxation_settled": true, "thickest_mixed_layer_angstrom": 0.4, "contact_atoms": 54, "contact_atoms_over_3.6_angstrom_from_the_semiconductors": 30, "structure_from_the_learned_potential": {"lattice_angstrom": [[2.555, 5.11, 0.0], [-5.11, 5.11, 0.0], [2.724, 0.409, 28.409]], "species": ["H", "H", "H", "H", "Hf", "Hf", "H", "H", "H", "H", "H", "Hf", "H", "H", "Hf", "B", "B", "B", "N", "N", "N", "N", "N", "N", "B", "B", "B", "B", "B", "B", "N", "N", "N", "N", "N", "N", "B", "B", "B", "B", "B", "B", "N", "N", "N", "N", "N", "N", "B", "B", "B", "B", "B", "B", "N", "N", "N", "N", "N", "N", "B", "B", "B", "B", "B", "B", "N", "N", "N", "N", "N", "N", "B", "B", "B", "B", "B", "B", "N", "N", "N", "N", "N", "N", "B", "B", "B", "B", "B", "B", "N", "N", "N", "N", "N", "N", "B", "B", "B", "B", "B", "B", "N", "N", "N", "N", "N", "N", "B", "B", "B", "B", "B", "B", "H", "N", "N", "N", "N", "Hf", "Hf", "H", "H", "H", "H", "Hf", "Hf", "H", "H", "H", "H", "Hf", "Hf", "H", "H", "H", "H", "Hf", "Hf", "H", "H", "H", "H", "Hf", "Hf", "H", "H", "H", "H", "Hf", "Hf", "H", "H", "H", "H", "Hf", "Hf"], "cartesian_positions_angstrom": [[-0.075, 6.112, -10.669], [-2.549, 8.6, -10.648], [-2.398, 6.221, -9.967], [0.15, 3.666, -9.909], [1.534, 5.15, -9.81], [-1.01, 7.66, -9.502], [-2.056, 3.863, -9.278], [0.393, 1.391, -9.166], [-1.936, 9.373, -9.048], [0.684, 6.647, -8.905], [-2.738, 7.554, -8.3], [-0.583, 2.844, -8.113], [-0.983, 4.962, -7.95], [1.03, 4.876, -7.912], [-3.867, 5.145, -7.432], [-0.025, 5.077, -7.155], [-0.298, 7.671, -7.159], [-2.212, 7.634, -7.144], [0.024, 1.336, -6.398], [-0.011, 6.372, -6.35], [-2.507, 8.896, -6.319], [-2.598, 3.77, -6.271], [-2.544, 6.418, -6.295], [-0.009, 3.881, -6.283], [-1.236, 1.283, -5.474], [1.294, 3.838, -5.451], [-1.293, 3.831, -5.411], [-3.839, 6.471, -5.413], [-1.296, 6.348, -5.401], [-1.282, 8.917, -5.34], [1.29, 5.12, -4.54], [-1.271, 2.548, -4.518], [1.273, 2.581, -4.504], [-3.834, 5.128, -4.489], [-1.283, 5.098, -4.503], [-1.276, 7.645, -4.481], [-0.006, 0.01, -3.611], [-0.003, 2.562, -3.608], [0.009, 5.108, -3.615], [-2.544, 2.542, -3.605], [-2.551, 5.11, -3.596], [-2.558, 7.666, -3.595], [0.0, 1.278, -2.71], [0.0, 3.832, -2.71], [0.0, 6.387, -2.71], [-2.555, 3.832, -2.71], [-2.555, 6.387, -2.71], [-2.555, 8.942, -2.71], [-1.278, 8.942, -1.807], [-3.832, 6.387, -1.807], [1.278, 3.832, -1.807], [-1.278, 1.278, -1.807], [-1.278, 3.832, -1.807], [-1.278, 6.387, -1.807], [-3.832, 5.11, -0.903], [-3.832, 7.665, -0.903], [1.278, 5.11, -0.903], [-1.278, 2.555, -0.903], [-1.278, 5.11, -0.903], [-1.278, 7.665, -0.903], [-2.555, 2.555, 0.0], [-2.555, 5.11, 0.0], [-2.555, 7.665, 0.0], [0.0, 0.0, 0.0], [0.0, 2.555, 0.0], [0.0, 5.11, 0.0], [-2.555, 3.832, 0.903], [-2.555, 6.387, 0.903], [-2.555, 8.942, 0.903], [0.0, 1.278, 0.903], [0.0, 3.832, 0.903], [0.0, 6.387, 0.903], [-1.278, 1.278, 1.807], [-1.278, 3.832, 1.807], [-1.278, 6.387, 1.807], [-3.832, 3.832, 1.807], [-3.832, 6.387, 1.807], [1.278, 3.832, 1.807], [-1.278, 2.555, 2.71], [-1.278, 5.11, 2.71], [-1.278, 7.665, 2.71], [-3.832, 5.11, 2.71], [-3.832, 7.665, 2.71], [1.278, 5.11, 2.71], [-0.001, -0.002, 3.598], [-0.001, 2.56, 3.598], [-0.001, 5.116, 3.6], [-2.552, 2.562, 3.6], [-2.55, 5.104, 3.599], [-2.557, 7.667, 3.597], [-2.548, 6.382, 4.511], [0.002, 3.835, 4.512], [-0.004, 6.402, 4.52], [-2.547, 3.829, 4.522], [0.003, 1.276, 4.516], [-2.564, 8.942, 4.517], [1.275, 6.389, 5.378], [-3.832, 3.846, 5.386], [1.258, 3.852, 5.39], [-3.81, 6.353, 5.384], [-1.291, 6.409, 5.397], [-1.256, 3.824, 5.404], [-3.841, 5.085, 6.296], [-1.251, 2.542, 6.319], [-3.816, 7.684, 6.33], [-1.249, 5.114, 6.326], [1.24, 5.109, 6.346], [-1.308, 7.669, 6.343], [0.042, 2.268, 7.054], [-0.014, 5.417, 7.142], [-2.559, 7.947, 7.159], [-2.523, 5.012, 7.181], [2.498, 5.093, 7.27], [-0.067, 7.664, 7.296], [-2.576, 6.059, 7.901], [0.09, 1.303, 8.101], [-2.455, 3.814, 8.101], [-0.063, 6.367, 8.208], [-2.619, 8.937, 8.205], [-3.676, 5.156, 9.331], [-1.216, 2.567, 9.373], [0.16, 4.018, 9.62], [-2.382, 6.605, 9.778], [0.466, 1.761, 10.348], [-2.068, 4.289, 10.365], [-3.272, 8.29, 10.486], [-0.695, 5.697, 10.526], [-4.43, 4.492, 11.024], [-1.882, 1.924, 11.072], [0.854, 4.689, 11.596], [-1.699, 7.257, 11.605], [-0.274, 0.967, 12.001], [-2.844, 3.529, 12.011], [1.15, 2.392, 12.322], [-1.412, 4.948, 12.339], [-3.832, 5.088, 12.971], [-1.276, 2.527, 12.972], [0.125, 3.923, 13.326], [-2.43, 6.485, 13.324], [1.518, 5.31, 13.719], [-1.044, 7.87, 13.727], [-3.432, 8.032, 14.294], [-0.883, 5.468, 14.296], [0.511, 6.864, 14.685], [-2.034, 9.428, 14.695], [-0.638, 3.14, 15.057], [-3.181, 5.707, 15.044], [-0.495, 0.77, 15.652], [-3.034, 3.294, 15.672], [-1.627, 4.684, 16.022], [0.91, 2.162, 16.013], [-0.242, 6.101, 16.428], [-2.794, 8.66, 16.442], [-0.102, 3.676, 17.061], [-2.599, 6.262, 16.937], [-1.233, 7.651, 17.415], [1.275, 5.097, 17.397]]}, "structure_relaxed_in_r2scan": {"lattice_angstrom": [[2.555, 5.11, 0.0], [-5.11, 5.11, 0.0], [2.425, 0.485, 28.484]], "species": ["H", "H", "H", "H", "Hf", "Hf", "H", "H", "H", "H", "H", "Hf", "H", "H", "Hf", "B", "B", "B", "N", "N", "N", "N", "N", "N", "B", "B", "B", "B", "B", "B", "N", "N", "N", "N", "N", "N", "B", "B", "B", "B", "B", "B", "N", "N", "N", "N", "N", "N", "B", "B", "B", "B", "B", "B", "N", "N", "N", "N", "N", "N", "B", "B", "B", "B", "B", "B", "N", "N", "N", "N", "N", "N", "B", "B", "B", "B", "B", "B", "N", "N", "N", "N", "N", "N", "B", "B", "B", "B", "B", "B", "N", "N", "N", "N", "N", "N", "B", "B", "B", "B", "B", "B", "N", "N", "N", "N", "N", "N", "B", "B", "B", "B", "B", "B", "H", "N", "N", "N", "N", "Hf", "Hf", "H", "H", "H", "H", "Hf", "Hf", "H", "H", "H", "H", "Hf", "Hf", "H", "H", "H", "H", "Hf", "Hf", "H", "H", "H", "H", "Hf", "Hf", "H", "H", "H", "H", "Hf", "Hf", "H", "H", "H", "H", "Hf", "Hf"], "cartesian_positions_angstrom": [[0.138, 6.099, -10.795], [-2.304, 8.592, -10.769], [-2.142, 6.261, -10.055], [0.413, 3.588, -9.986], [1.694, 5.129, -9.947], [-0.685, 7.667, -9.635], [-1.76, 3.825, -9.406], [0.551, 1.315, -9.24], [-1.812, 9.313, -9.087], [0.904, 6.64, -8.963], [-3.189, 7.628, -8.106], [-0.342, 2.82, -8.151], [-1.021, 5.025, -7.933], [0.971, 4.846, -8.02], [-3.84, 5.067, -7.428], [-0.065, 5.096, -7.164], [-0.212, 7.71, -7.199], [-2.382, 7.646, -7.134], [0.04, 1.312, -6.414], [-0.005, 6.39, -6.39], [-2.522, 8.888, -6.294], [-2.613, 3.769, -6.261], [-2.542, 6.414, -6.302], [-0.013, 3.896, -6.301], [-1.231, 1.288, -5.501], [1.284, 3.855, -5.45], [-1.302, 3.831, -5.43], [-3.837, 6.465, -5.424], [-1.3, 6.346, -5.42], [-1.288, 8.895, -5.33], [1.292, 5.13, -4.544], [-1.267, 2.549, -4.531], [1.275, 2.58, -4.511], [-3.84, 5.121, -4.503], [-1.283, 5.101, -4.51], [-1.28, 7.628, -4.478], [-0.002, 0.01, -3.619], [0.002, 2.559, -3.621], [0.008, 5.112, -3.627], [-2.549, 2.54, -3.615], [-2.561, 5.114, -3.611], [-2.561, 7.66, -3.601], [0.0, 1.278, -2.71], [0.0, 3.832, -2.71], [0.0, 6.387, -2.71], [-2.555, 3.832, -2.71], [-2.555, 6.387, -2.71], [-2.555, 8.942, -2.71], [-1.278, 8.942, -1.807], [-3.832, 6.387, -1.807], [1.278, 3.832, -1.807], [-1.278, 1.278, -1.807], [-1.278, 3.832, -1.807], [-1.278, 6.387, -1.807], [-3.832, 5.11, -0.903], [-3.832, 7.665, -0.903], [1.278, 5.11, -0.903], [-1.278, 2.555, -0.903], [-1.278, 5.11, -0.903], [-1.278, 7.665, -0.903], [-2.555, 2.555, 0.0], [-2.555, 5.11, 0.0], [-2.555, 7.665, 0.0], [0.0, 0.0, 0.0], [0.0, 2.555, 0.0], [0.0, 5.11, 0.0], [-2.555, 3.832, 0.903], [-2.555, 6.387, 0.903], [-2.555, 8.942, 0.903], [0.0, 1.278, 0.903], [0.0, 3.832, 0.903], [0.0, 6.387, 0.903], [-1.278, 1.278, 1.807], [-1.278, 3.832, 1.807], [-1.278, 6.387, 1.807], [-3.832, 3.832, 1.807], [-3.832, 6.387, 1.807], [1.278, 3.832, 1.807], [-1.278, 2.555, 2.71], [-1.278, 5.11, 2.71], [-1.278, 7.665, 2.71], [-3.832, 5.11, 2.71], [-3.832, 7.665, 2.71], [1.278, 5.11, 2.71], [0.001, 0.008, 3.606], [0.002, 2.556, 3.613], [-0.003, 5.108, 3.609], [-2.554, 2.553, 3.611], [-2.553, 5.108, 3.607], [-2.558, 7.669, 3.607], [-2.553, 6.387, 4.511], [0.002, 3.831, 4.521], [-0.003, 6.385, 4.516], [-2.554, 3.829, 4.513], [0.009, 1.279, 4.521], [-2.555, 8.952, 4.505], [1.276, 6.393, 5.417], [-3.834, 3.846, 5.396], [1.275, 3.859, 5.407], [-3.815, 6.378, 5.422], [-1.287, 6.391, 5.411], [-1.27, 3.814, 5.424], [-3.832, 5.086, 6.295], [-1.28, 2.529, 6.307], [-3.801, 7.692, 6.325], [-1.248, 5.111, 6.313], [1.253, 5.111, 6.346], [-1.308, 7.664, 6.342], [0.05, 2.502, 7.176], [-0.004, 5.243, 7.218], [-2.556, 7.94, 7.156], [-2.512, 5.014, 7.145], [2.503, 5.124, 7.272], [-0.068, 7.658, 7.281], [-2.548, 6.075, 7.841], [0.112, 1.279, 8.079], [-2.483, 3.836, 8.079], [-0.063, 6.353, 8.234], [-2.605, 8.916, 8.237], [-3.652, 5.157, 9.294], [-1.071, 2.639, 9.2], [0.243, 4.163, 9.658], [-2.346, 6.701, 9.689], [0.537, 1.828, 10.317], [-1.992, 4.397, 10.316], [-3.205, 8.387, 10.382], [-0.608, 5.854, 10.37], [-4.423, 4.579, 11.027], [-1.827, 2.046, 11.009], [0.896, 4.784, 11.556], [-1.66, 7.339, 11.555], [-0.245, 1.068, 11.957], [-2.799, 3.618, 11.957], [1.169, 2.491, 12.266], [-1.379, 5.031, 12.269], [-3.82, 5.153, 12.952], [-1.264, 2.617, 12.926], [0.155, 4.022, 13.262], [-2.407, 6.575, 13.252], [1.531, 5.404, 13.669], [-1.037, 7.974, 13.665], [-3.416, 8.122, 14.267], [-0.886, 5.552, 14.266], [0.517, 6.954, 14.626], [-2.024, 9.526, 14.698], [-0.642, 3.227, 14.997], [-3.166, 5.799, 14.984], [-0.531, 0.831, 15.633], [-3.062, 3.353, 15.65], [-1.643, 4.757, 15.982], [0.886, 2.22, 15.947], [-0.258, 6.174, 16.36], [-2.827, 8.714, 16.392], [-0.142, 3.716, 17.02], [-2.652, 6.32, 16.926], [-1.253, 7.668, 17.351], [1.197, 5.144, 17.368]]}}, {"contact_face": "(001)", "contact_strains_percent": [4.3, 4.3], "area_angstrom2": 26.1, "formula": "H23B37Hf12N38", "electron_barrier_eV": 2.62, "hole_barrier_eV": 3.16, "interface_energy_J_per_m2": 2.96, "rough_electron_barriers_at_the_semiconductors_upper_and_lower_faces_from_the_field_in_its_middle_eV": [3.82, 1.42], "k_mesh": [6, 6, 1], "largest_force_eV_per_angstrom": 0.348, "relaxation_settled": true, "thickest_mixed_layer_angstrom": 0.2, "contact_atoms": 35, "contact_atoms_over_3.6_angstrom_from_the_semiconductors": 19, "structure_from_the_learned_potential": {"lattice_angstrom": [[5.11, 0.0, 0.0], [0.0, 5.11, 0.0], [-1.279, 0.5, 29.67]], "species": ["Hf", "Hf", "H", "H", "H", "H", "H", "Hf", "Hf", "N", "N", "H", "H", "B", "B", "B", "B", "N", "N", "N", "N", "B", "B", "B", "B", "N", "N", "N", "N", "B", "B", "B", "B", "N", "N", "N", "N", "B", "B", "B", "B", "N", "N", "N", "N", "B", "B", "B", "B", "N", "N", "N", "N", "B", "B", "B", "B", "N", "N", "N", "N", "B", "B", "B", "B", "N", "N", "N", "N", "B", "B", "B", "B", "N", "N", "N", "N", "B", "B", "B", "B", "N", "N", "N", "N", "B", "Hf", "Hf", "H", "H", "H", "H", "Hf", "Hf", "H", "H", "H", "H", "Hf", "Hf", "H", "H", "H", "H", "Hf", "Hf", "H", "H", "H", "H"], "cartesian_positions_angstrom": [[0.009, 1.164, -11.626], [2.545, 3.734, -11.617], [1.282, 2.443, -10.656], [3.84, 4.989, -10.648], [1.267, 4.999, -10.44], [4.594, 1.705, -9.807], [3.106, 3.147, -9.797], [2.625, 1.203, -9.538], [5.019, 3.618, -9.532], [1.324, 2.55, -8.15], [3.908, 5.096, -8.149], [1.638, 0.021, -8.052], [4.14, 2.561, -7.994], [2.648, 5.094, -7.24], [0.095, 2.544, -7.214], [2.32, 2.564, -7.105], [4.877, 0.012, -7.09], [2.567, 3.827, -6.334], [2.569, 1.282, -6.331], [0.012, 1.272, -6.324], [0.02, 3.843, -6.322], [3.827, 3.821, -5.386], [1.275, 1.265, -5.385], [3.822, 1.289, -5.385], [1.273, 3.845, -5.384], [1.278, 2.554, -4.518], [3.829, -0.001, -4.518], [3.833, 2.554, -4.511], [1.28, 5.11, -4.508], [2.553, 2.556, -3.594], [2.555, 0.0, -3.593], [5.111, 2.555, -3.595], [5.107, 0.001, -3.594], [2.555, 3.832, -2.71], [2.555, 1.278, -2.71], [5.11, 3.832, -2.71], [5.11, 1.278, -2.71], [3.832, 1.278, -1.807], [3.832, 3.832, -1.807], [1.278, 1.278, -1.807], [1.278, 3.832, -1.807], [3.832, 2.555, -0.903], [3.832, 5.11, -0.903], [1.278, 2.555, -0.903], [1.278, 5.11, -0.903], [0.0, 0.0, 0.0], [0.0, 2.555, 0.0], [2.555, 0.0, 0.0], [2.555, 2.555, 0.0], [0.0, 1.278, 0.903], [0.0, 3.832, 0.903], [2.555, 1.278, 0.903], [2.555, 3.832, 0.903], [1.278, 3.832, 1.807], [1.278, 1.278, 1.807], [3.832, 3.832, 1.807], [3.832, 1.278, 1.807], [1.278, 5.11, 2.71], [1.278, 2.555, 2.71], [3.832, 5.11, 2.71], [3.832, 2.555, 2.71], [2.555, 2.555, 3.607], [2.556, -0.002, 3.612], [0.002, 2.555, 3.606], [0.0, -0.001, 3.611], [5.111, 1.282, 4.507], [2.554, 1.282, 4.507], [2.557, 3.825, 4.512], [5.111, 3.825, 4.512], [3.834, 1.292, 5.401], [1.278, 1.284, 5.407], [3.835, 3.816, 5.412], [1.28, 3.826, 5.409], [3.834, 0.01, 6.281], [1.279, -0.003, 6.286], [3.832, 2.539, 6.331], [1.276, 2.557, 6.33], [2.586, 0.026, 7.18], [5.084, 0.026, 7.182], [2.528, 2.535, 7.267], [0.027, 2.536, 7.268], [2.607, 3.85, 8.113], [5.06, 3.852, 8.116], [2.541, 1.242, 8.132], [0.019, 1.243, 8.134], [3.832, 3.959, 8.978], [1.284, 5.032, 9.268], [3.836, 1.6, 9.784], [2.464, 2.911, 10.699], [0.089, 2.91, 10.701], [0.059, 0.495, 10.801], [2.498, 0.502, 10.802], [3.832, 4.19, 11.558], [1.278, 1.742, 11.868], [2.569, 0.374, 12.794], [5.098, 0.375, 12.797], [2.582, 3.019, 12.8], [5.086, 3.02, 12.801], [1.278, 4.254, 13.867], [3.834, 1.68, 13.856], [-0.009, 2.971, 14.898], [-0.016, 0.394, 14.91], [2.576, 0.395, 14.901], [2.567, 2.97, 14.898], [3.827, 4.228, 15.959], [1.285, 1.687, 15.953], [2.554, 2.951, 17.032], [2.555, 0.399, 16.978], [0.001, 0.396, 16.994], [0.001, 2.952, 16.976]]}, "structure_relaxed_in_r2scan": {"lattice_angstrom": [[5.11, 0.0, 0.0], [0.0, 5.11, 0.0], [-1.203, 0.642, 29.631]], "species": ["Hf", "Hf", "H", "H", "H", "H", "H", "Hf", "Hf", "N", "N", "H", "H", "B", "B", "B", "B", "N", "N", "N", "N", "B", "B", "B", "B", "N", "N", "N", "N", "B", "B", "B", "B", "N", "N", "N", "N", "B", "B", "B", "B", "N", "N", "N", "N", "B", "B", "B", "B", "N", "N", "N", "N", "B", "B", "B", "B", "N", "N", "N", "N", "B", "B", "B", "B", "N", "N", "N", "N", "B", "B", "B", "B", "N", "N", "N", "N", "B", "B", "B", "B", "N", "N", "N", "N", "B", "Hf", "Hf", "H", "H", "H", "H", "Hf", "Hf", "H", "H", "H", "H", "Hf", "Hf", "H", "H", "H", "H", "Hf", "Hf", "H", "H", "H", "H"], "cartesian_positions_angstrom": [[-0.065, 1.136, -11.688], [2.486, 3.695, -11.726], [1.215, 2.406, -10.681], [3.74, 4.999, -10.657], [1.193, 4.983, -10.413], [4.518, 1.669, -9.823], [3.013, 3.228, -9.831], [2.593, 1.342, -9.493], [4.938, 3.541, -9.522], [1.286, 2.562, -8.141], [3.894, 5.113, -8.14], [1.55, 0.039, -7.962], [4.057, 2.583, -7.895], [2.652, 5.102, -7.243], [0.096, 2.568, -7.212], [2.377, 2.557, -7.17], [4.91, 0.023, -7.13], [2.571, 3.834, -6.336], [2.57, 1.28, -6.317], [0.015, 1.283, -6.325], [0.026, 3.859, -6.317], [3.84, 3.831, -5.403], [1.29, 1.269, -5.409], [3.831, 1.289, -5.399], [1.287, 3.854, -5.408], [1.287, 2.562, -4.529], [3.835, 0.004, -4.507], [3.847, 2.562, -4.512], [1.295, 5.118, -4.513], [2.557, 2.554, -3.609], [2.56, 0.001, -3.599], [5.13, 2.556, -3.607], [5.123, -0.002, -3.608], [2.555, 3.832, -2.71], [2.555, 1.278, -2.71], [5.11, 3.832, -2.71], [5.11, 1.278, -2.71], [3.832, 1.278, -1.807], [3.832, 3.832, -1.807], [1.278, 1.278, -1.807], [1.278, 3.832, -1.807], [3.832, 2.555, -0.903], [3.832, 5.11, -0.903], [1.278, 2.555, -0.903], [1.278, 5.11, -0.903], [0.0, 0.0, 0.0], [0.0, 2.555, 0.0], [2.555, 0.0, 0.0], [2.555, 2.555, 0.0], [0.0, 1.278, 0.903], [0.0, 3.832, 0.903], [2.555, 1.278, 0.903], [2.555, 3.832, 0.903], [1.278, 3.832, 1.807], [1.278, 1.278, 1.807], [3.832, 3.832, 1.807], [3.832, 1.278, 1.807], [1.278, 5.11, 2.71], [1.278, 2.555, 2.71], [3.832, 5.11, 2.71], [3.832, 2.555, 2.71], [2.553, 2.542, 3.616], [2.554, -0.003, 3.619], [0.001, 2.542, 3.616], [0.0, -0.003, 3.62], [5.111, 1.277, 4.518], [2.553, 1.276, 4.518], [2.554, 3.819, 4.505], [5.11, 3.818, 4.505], [3.831, 1.278, 5.422], [1.277, 1.267, 5.43], [3.832, 3.801, 5.417], [1.277, 3.811, 5.423], [3.835, -0.012, 6.275], [1.28, -0.021, 6.302], [3.827, 2.534, 6.338], [1.272, 2.545, 6.344], [2.596, -0.0, 7.185], [5.074, 0.0, 7.184], [2.531, 2.514, 7.281], [0.013, 2.514, 7.281], [2.611, 3.834, 8.129], [5.057, 3.836, 8.127], [2.551, 1.216, 8.135], [0.006, 1.216, 8.136], [3.835, 4.003, 8.976], [1.279, 5.04, 9.279], [3.832, 1.698, 9.758], [2.468, 2.976, 10.713], [0.091, 2.973, 10.712], [0.063, 0.634, 10.788], [2.492, 0.636, 10.787], [3.835, 4.292, 11.534], [1.28, 1.86, 11.937], [2.577, 0.436, 12.793], [5.09, 0.438, 12.791], [2.585, 3.153, 12.806], [5.082, 3.154, 12.806], [1.276, 4.364, 13.89], [3.838, 1.776, 13.821], [-0.043, 3.082, 14.861], [-0.051, 0.484, 14.872], [2.609, 0.483, 14.862], [2.605, 3.087, 14.854], [3.825, 4.328, 15.945], [1.291, 1.794, 15.822], [2.55, 3.035, 16.95], [2.554, 0.519, 16.918], [0.016, 0.534, 16.945], [0.012, 3.032, 16.91]]}}, {"contact_face": "(100)", "contact_strains_percent": [3.5, -1.4], "area_angstrom2": 45.7, "formula": "H51B63Hf24N64", "electron_barrier_eV": 3.14, "hole_barrier_eV": 2.64, "interface_energy_J_per_m2": 3.46, "rough_electron_barriers_at_the_semiconductors_upper_and_lower_faces_from_the_field_in_its_middle_eV": [3.69, 2.59], "k_mesh": [6, 4, 1], "largest_force_eV_per_angstrom": 0.299, "relaxation_settled": true, "thickest_mixed_layer_angstrom": 0.0, "contact_atoms": 75, "contact_atoms_over_3.6_angstrom_from_the_semiconductors": 53, "structure_from_the_learned_potential": {"lattice_angstrom": [[-5.11, -2.555, 0.0], [2.555, -7.665, 0.0], [0.685, 4.822, 32.0]], "species": ["H", "Hf", "H", "H", "Hf", "H", "H", "H", "Hf", "H", "H", "H", "H", "Hf", "H", "H", "Hf", "Hf", "H", "N", "N", "N", "N", "B", "B", "B", "B", "B", "B", "B", "N", "N", "N", "N", "N", "N", "N", "B", "B", "B", "B", "B", "B", "B", "N", "N", "N", "N", "N", "N", "N", "B", "B", "B", "B", "B", "B", "B", "N", "N", "N", "N", "N", "N", "N", "B", "B", "B", "B", "B", "B", "B", "N", "N", "N", "N", "N", "N", "N", "B", "B", "B", "B", "B", "B", "B", "N", "N", "N", "N", "N", "N", "N", "B", "B", "B", "B", "B", "B", "B", "N", "N", "N", "N", "N", "N", "N", "B", "B", "B", "B", "B", "B", "B", "N", "N", "N", "N", "N", "N", "N", "B", "B", "B", "B", "B", "B", "B", "N", "N", "N", "N", "N", "N", "N", "B", "B", "B", "B", "B", "B", "B", "N", "N", "N", "N", "H", "H", "Hf", "Hf", "Hf", "H", "H", "H", "H", "H", "H", "H", "H", "Hf", "H", "H", "H", "Hf", "H", "Hf", "Hf", "Hf", "Hf", "H", "H", "H", "H", "H", "H", "Hf", "Hf", "Hf", "H", "H", "H", "H", "H", "H", "Hf", "Hf", "Hf", "H", "H", "H", "H", "H", "H", "Hf", "Hf", "Hf", "H", "H", "H", "H", "H", "H"], "cartesian_positions_angstrom": [[-0.482, -7.323, -11.79], [-2.479, -1.624, -11.792], [-2.723, -6.929, -11.747], [1.554, -7.785, -11.71], [0.951, -5.842, -11.722], [-3.973, -3.066, -11.673], [0.293, -3.896, -11.664], [-1.873, -3.57, -11.665], [-3.356, -5.003, -11.619], [-1.376, -1.83, -10.281], [-0.984, -9.07, -10.218], [-0.153, -5.674, -10.14], [-3.061, -8.533, -10.11], [-1.544, -7.182, -10.088], [0.641, -2.306, -10.009], [-2.276, -5.214, -9.942], [-0.838, -3.718, -9.864], [-0.009, -0.282, -9.658], [0.24, -4.971, -8.242], [1.306, -7.606, -8.148], [-3.844, -2.728, -8.133], [-1.302, -7.552, -8.13], [-1.212, -2.7, -8.123], [-2.577, -2.6, -7.35], [0.049, -7.648, -7.342], [0.004, -0.001, -7.277], [-0.363, -5.086, -7.167], [-2.252, -7.64, -7.082], [-0.289, -2.567, -7.051], [-2.086, -5.109, -6.919], [-2.551, -1.294, -6.371], [-2.588, -6.383, -6.347], [-2.541, -8.911, -6.341], [0.015, -6.39, -6.328], [-0.012, -1.299, -6.315], [-2.569, -3.867, -6.296], [-0.006, -3.804, -6.29], [1.287, -6.371, -5.434], [-1.238, -8.957, -5.436], [-1.311, -1.268, -5.42], [-3.846, -3.854, -5.41], [1.27, -3.83, -5.404], [-1.198, -6.414, -5.361], [-1.287, -3.806, -5.346], [-3.832, -2.557, -4.529], [1.28, -7.666, -4.532], [1.286, -5.106, -4.522], [-1.261, -7.683, -4.511], [-3.844, -5.116, -4.506], [-1.262, -5.114, -4.497], [-1.292, -2.54, -4.493], [-2.562, -5.113, -3.603], [-2.561, -2.552, -3.604], [0.018, -7.665, -3.609], [0.024, -5.111, -3.597], [-0.003, -2.549, -3.596], [0.001, -0.0, -3.619], [-2.551, -7.666, -3.61], [-2.555, -3.832, -2.71], [-2.555, -1.278, -2.71], [0.0, -6.387, -2.71], [0.0, -3.832, -2.71], [0.0, -1.278, -2.71], [-2.555, -8.942, -2.71], [-2.555, -6.387, -2.71], [-1.278, -6.387, -1.807], [-1.278, -3.832, -1.807], [-1.278, -1.278, -1.807], [1.278, -6.387, -1.807], [1.278, -3.832, -1.807], [-3.832, -3.832, -1.807], [-1.278, -8.942, -1.807], [-1.278, -5.11, -0.903], [-1.278, -2.555, -0.903], [1.278, -7.665, -0.903], [1.278, -5.11, -0.903], [-3.832, -5.11, -0.903], [-3.832, -2.555, -0.903], [-1.278, -7.665, -0.903], [0.0, -7.665, 0.0], [0.0, -5.11, 0.0], [0.0, -2.555, 0.0], [0.0, 0.0, 0.0], [-2.555, -7.665, 0.0], [-2.555, -5.11, 0.0], [-2.555, -2.555, 0.0], [0.0, -6.387, 0.903], [0.0, -3.832, 0.903], [0.0, -1.278, 0.903], [-2.555, -8.942, 0.903], [-2.555, -6.387, 0.903], [-2.555, -3.832, 0.903], [-2.555, -1.278, 0.903], [-1.278, -1.278, 1.807], [1.278, -6.387, 1.807], [1.278, -3.832, 1.807], [-3.832, -3.832, 1.807], [-1.278, -8.942, 1.807], [-1.278, -6.387, 1.807], [-1.278, -3.832, 1.807], [1.278, -7.665, 2.71], [1.278, -5.11, 2.71], [-3.832, -5.11, 2.71], [-3.832, -2.555, 2.71], [-1.278, -7.665, 2.71], [-1.278, -5.11, 2.71], [-1.278, -2.555, 2.71], [0.001, -2.557, 3.609], [2.554, -7.663, 3.605], [-2.55, -7.68, 3.604], [-2.555, -5.107, 3.606], [-2.549, -2.542, 3.602], [0.0, -7.669, 3.608], [-0.005, -5.127, 3.603], [-0.02, -6.395, 4.508], [-2.552, -8.949, 4.505], [-2.546, -3.82, 4.524], [-2.535, -1.278, 4.512], [0.006, -1.276, 4.518], [-2.557, -6.394, 4.507], [-0.004, -3.852, 4.519], [1.258, -6.405, 5.389], [-1.271, -3.829, 5.402], [-1.252, -8.931, 5.4], [-3.847, -3.782, 5.404], [-3.812, -6.439, 5.396], [-1.3, -6.413, 5.43], [-1.255, -1.254, 5.435], [-3.818, -2.526, 6.303], [1.265, -5.146, 6.296], [1.282, -7.652, 6.316], [-3.825, -5.115, 6.312], [-1.282, -7.667, 6.323], [-1.31, -5.127, 6.35], [-1.244, -2.541, 6.354], [-2.575, -4.83, 7.083], [0.025, -2.83, 7.078], [-2.54, -9.843, 7.177], [-2.57, -8.068, 7.172], [0.012, -7.654, 7.247], [0.006, -5.151, 7.283], [-2.566, -2.516, 7.296], [0.105, -3.808, 8.082], [-2.67, -3.862, 8.1], [0.002, -8.926, 8.115], [0.028, -6.373, 8.18], [0.077, -0.289, 8.284], [-2.666, -7.454, 8.314], [-0.044, -7.757, 9.736], [0.807, -4.559, 9.782], [-3.462, -3.479, 9.896], [-2.901, -5.534, 10.079], [0.225, -2.412, 10.106], [-1.532, -9.226, 10.162], [1.477, -6.41, 10.158], [-2.018, -2.09, 10.202], [-0.663, -5.821, 10.244], [-0.272, -4.217, 11.644], [-2.389, -3.731, 11.669], [-0.879, -2.275, 11.695], [-1.133, -7.612, 11.677], [-3.242, -7.152, 11.691], [1.016, -7.994, 11.68], [-1.811, -5.678, 11.708], [-4.564, -3.351, 11.734], [-2.598, -9.082, 11.754], [0.775, -4.412, 13.399], [-0.063, -7.811, 13.405], [-3.465, -3.554, 13.422], [0.182, -2.464, 13.45], [-0.687, -5.87, 13.431], [-1.514, -9.27, 13.469], [1.391, -6.355, 13.456], [-2.001, -2.086, 13.431], [-2.872, -5.503, 13.461], [-0.927, -2.283, 15.135], [-1.77, -5.696, 15.145], [-2.627, -9.1, 15.153], [1.01, -8.002, 15.14], [-2.385, -3.749, 15.141], [-3.238, -7.155, 15.127], [-0.306, -4.228, 15.127], [-1.152, -7.637, 15.139], [-4.564, -3.377, 15.138], [-0.081, -7.825, 16.865], [-3.484, -3.576, 16.85], [0.78, -4.424, 16.83], [-0.69, -5.884, 16.86], [-1.545, -9.29, 16.867], [0.162, -2.478, 16.841], [-2.025, -2.103, 16.842], [-2.857, -5.515, 16.857], [1.394, -6.371, 16.862], [-1.779, -5.72, 18.598], [-2.632, -9.126, 18.586], [-0.948, -2.29, 18.537], [-2.394, -3.77, 18.542], [-3.227, -7.178, 18.517], [0.989, -8.012, 18.591], [-1.156, -7.66, 18.597], [-4.576, -3.399, 18.553], [-0.339, -4.24, 18.501]]}, "structure_relaxed_in_r2scan": {"lattice_angstrom": [[-5.11, -2.555, 0.0], [2.555, -7.665, 0.0], [0.702, 4.794, 32.039]], "species": ["H", "Hf", "H", "H", "Hf", "H", "H", "H", "Hf", "H", "H", "H", "H", "Hf", "H", "H", "Hf", "Hf", "H", "N", "N", "N", "N", "B", "B", "B", "B", "B", "B", "B", "N", "N", "N", "N", "N", "N", "N", "B", "B", "B", "B", "B", "B", "B", "N", "N", "N", "N", "N", "N", "N", "B", "B", "B", "B", "B", "B", "B", "N", "N", "N", "N", "N", "N", "N", "B", "B", "B", "B", "B", "B", "B", "N", "N", "N", "N", "N", "N", "N", "B", "B", "B", "B", "B", "B", "B", "N", "N", "N", "N", "N", "N", "N", "B", "B", "B", "B", "B", "B", "B", "N", "N", "N", "N", "N", "N", "N", "B", "B", "B", "B", "B", "B", "B", "N", "N", "N", "N", "N", "N", "N", "B", "B", "B", "B", "B", "B", "B", "N", "N", "N", "N", "N", "N", "N", "B", "B", "B", "B", "B", "B", "B", "N", "N", "N", "N", "H", "H", "Hf", "Hf", "Hf", "H", "H", "H", "H", "H", "H", "H", "H", "Hf", "H", "H", "H", "Hf", "H", "Hf", "Hf", "Hf", "Hf", "H", "H", "H", "H", "H", "H", "Hf", "Hf", "Hf", "H", "H", "H", "H", "H", "H", "Hf", "Hf", "Hf", "H", "H", "H", "H", "H", "H", "Hf", "Hf", "Hf", "H", "H", "H", "H", "H", "H"], "cartesian_positions_angstrom": [[-0.507, -7.278, -11.835], [-2.476, -1.577, -11.831], [-2.715, -6.889, -11.806], [1.546, -7.733, -11.75], [0.942, -5.783, -11.775], [-3.965, -3.035, -11.726], [0.275, -3.865, -11.741], [-1.874, -3.519, -11.716], [-3.376, -4.975, -11.667], [-1.448, -1.779, -10.26], [-0.977, -9.006, -10.249], [-0.16, -5.649, -10.173], [-3.083, -8.484, -10.14], [-1.563, -7.141, -10.114], [0.655, -2.24, -10.03], [-2.283, -5.133, -9.988], [-0.844, -3.63, -9.918], [-0.011, -0.231, -9.671], [0.247, -5.02, -8.243], [1.307, -7.588, -8.154], [-3.852, -2.704, -8.143], [-1.324, -7.527, -8.149], [-1.203, -2.708, -8.128], [-2.581, -2.585, -7.373], [0.047, -7.632, -7.358], [0.001, -0.004, -7.286], [-0.351, -5.091, -7.166], [-2.258, -7.64, -7.097], [-0.296, -2.574, -7.048], [-2.074, -5.102, -6.915], [-2.547, -1.287, -6.382], [-2.588, -6.381, -6.346], [-2.54, -8.91, -6.35], [0.012, -6.381, -6.321], [-0.013, -1.299, -6.32], [-2.569, -3.859, -6.306], [-0.002, -3.811, -6.286], [1.288, -6.364, -5.45], [-1.24, -8.952, -5.454], [-1.307, -1.265, -5.434], [-3.846, -3.849, -5.424], [1.268, -3.833, -5.412], [-1.2, -6.418, -5.376], [-1.287, -3.807, -5.358], [-3.83, -2.552, -4.528], [1.281, -7.655, -4.53], [1.283, -5.106, -4.512], [-1.266, -7.676, -4.51], [-3.832, -5.115, -4.511], [-1.273, -5.119, -4.506], [-1.293, -2.543, -4.499], [-2.558, -5.113, -3.601], [-2.56, -2.553, -3.606], [0.013, -7.666, -3.611], [0.006, -5.11, -3.602], [-0.0, -2.55, -3.604], [0.003, 0.001, -3.623], [-2.551, -7.669, -3.609], [-2.555, -3.832, -2.71], [-2.555, -1.278, -2.71], [0.0, -6.387, -2.71], [0.0, -3.832, -2.71], [0.0, -1.278, -2.71], [-2.555, -8.942, -2.71], [-2.555, -6.387, -2.71], [-1.278, -6.387, -1.807], [-1.278, -3.832, -1.807], [-1.278, -1.278, -1.807], [1.278, -6.387, -1.807], [1.278, -3.832, -1.807], [-3.832, -3.832, -1.807], [-1.278, -8.942, -1.807], [-1.278, -5.11, -0.903], [-1.278, -2.555, -0.903], [1.278, -7.665, -0.903], [1.278, -5.11, -0.903], [-3.832, -5.11, -0.903], [-3.832, -2.555, -0.903], [-1.278, -7.665, -0.903], [0.0, -7.665, 0.0], [0.0, -5.11, 0.0], [0.0, -2.555, 0.0], [0.0, 0.0, 0.0], [-2.555, -7.665, 0.0], [-2.555, -5.11, 0.0], [-2.555, -2.555, 0.0], [0.0, -6.387, 0.903], [0.0, -3.832, 0.903], [0.0, -1.278, 0.903], [-2.555, -8.942, 0.903], [-2.555, -6.387, 0.903], [-2.555, -3.832, 0.903], [-2.555, -1.278, 0.903], [-1.278, -1.278, 1.807], [1.278, -6.387, 1.807], [1.278, -3.832, 1.807], [-3.832, -3.832, 1.807], [-1.278, -8.942, 1.807], [-1.278, -6.387, 1.807], [-1.278, -3.832, 1.807], [1.278, -7.665, 2.71], [1.278, -5.11, 2.71], [-3.832, -5.11, 2.71], [-3.832, -2.555, 2.71], [-1.278, -7.665, 2.71], [-1.278, -5.11, 2.71], [-1.278, -2.555, 2.71], [0.001, -2.552, 3.62], [2.555, -7.656, 3.611], [-2.554, -7.676, 3.61], [-2.557, -5.114, 3.62], [-2.55, -2.544, 3.615], [-0.0, -7.662, 3.609], [-0.006, -5.12, 3.613], [-0.018, -6.392, 4.506], [-2.556, -8.943, 4.502], [-2.552, -3.824, 4.522], [-2.535, -1.268, 4.505], [0.008, -1.27, 4.518], [-2.56, -6.398, 4.52], [-0.003, -3.844, 4.522], [1.251, -6.401, 5.406], [-1.278, -3.825, 5.413], [-1.248, -8.934, 5.408], [-3.846, -3.779, 5.418], [-3.819, -6.438, 5.417], [-1.298, -6.414, 5.448], [-1.257, -1.252, 5.442], [-3.814, -2.522, 6.309], [1.256, -5.147, 6.303], [1.279, -7.655, 6.321], [-3.828, -5.11, 6.32], [-1.274, -7.673, 6.331], [-1.306, -5.121, 6.348], [-1.249, -2.537, 6.352], [-2.571, -4.846, 7.093], [0.018, -2.816, 7.083], [-2.542, -9.842, 7.166], [-2.572, -8.056, 7.166], [0.013, -7.659, 7.257], [0.006, -5.157, 7.284], [-2.569, -2.507, 7.3], [0.098, -3.806, 8.077], [-2.664, -3.861, 8.095], [0.01, -8.927, 8.137], [0.003, -6.376, 8.185], [0.043, -0.229, 8.299], [-2.616, -7.46, 8.314], [-0.049, -7.739, 9.727], [0.771, -4.545, 9.771], [-3.444, -3.453, 9.868], [-2.886, -5.532, 10.08], [0.201, -2.384, 10.112], [-1.536, -9.228, 10.167], [1.475, -6.385, 10.164], [-1.975, -2.138, 10.212], [-0.715, -5.759, 10.248], [-0.285, -4.198, 11.688], [-2.391, -3.728, 11.704], [-0.87, -2.255, 11.746], [-1.145, -7.6, 11.719], [-3.26, -7.152, 11.718], [1.012, -7.986, 11.722], [-1.836, -5.666, 11.747], [-4.557, -3.334, 11.763], [-2.602, -9.081, 11.776], [0.766, -4.404, 13.435], [-0.073, -7.8, 13.447], [-3.456, -3.542, 13.441], [0.198, -2.447, 13.488], [-0.696, -5.863, 13.455], [-1.513, -9.261, 13.499], [1.377, -6.345, 13.479], [-2.005, -2.072, 13.468], [-2.883, -5.497, 13.494], [-0.906, -2.271, 15.152], [-1.776, -5.682, 15.159], [-2.639, -9.082, 15.165], [1.016, -7.995, 15.153], [-2.371, -3.735, 15.155], [-3.24, -7.142, 15.144], [-0.309, -4.214, 15.153], [-1.172, -7.626, 15.158], [-4.563, -3.36, 15.143], [-0.089, -7.816, 16.878], [-3.471, -3.562, 16.852], [0.79, -4.411, 16.855], [-0.684, -5.875, 16.868], [-1.538, -9.278, 16.87], [0.179, -2.467, 16.856], [-2.029, -2.094, 16.848], [-2.855, -5.498, 16.87], [1.382, -6.358, 16.875], [-1.763, -5.701, 18.582], [-2.632, -9.104, 18.572], [-0.938, -2.28, 18.528], [-2.38, -3.75, 18.532], [-3.211, -7.164, 18.513], [0.99, -8.0, 18.581], [-1.163, -7.651, 18.589], [-4.571, -3.385, 18.539], [-0.331, -4.221, 18.5]]}}], "notes_on_the_results": {"notes": ["in cells 1, 2 and 3 one or more of the contact's atoms have at least four N neighbours, as in their nitride, which the mixed layer's thickness can miss; the barrier is that of this reacted interface", "in cell 1 the two interfaces together hold much more N than the semiconductor's formula gives, as the search could add and remove atoms; a real contact with less N to draw on could have another barrier", "the search could add or remove atoms at the chemical potentials given, as if from a reservoir, and the interface energy includes what that gained; had the two crystals been their only source, with pure elements left over, the same cells would give 3.64 J/m², or less if those elements reacted in turn", "the learned potential has this contact's own cell up to 5% from r²SCAN's, so its choice of cells, and the strain energy that the interface energy rests on, are less sure"]}, "run_times": ["structure search with the learned potential PET-MAD, 4 runs (110 to 230 atoms): 505 to 1,436 s each on 16 vCPUs (AMD EPYC, Intel Xeon).", "r²SCAN relaxation in our DFT code, 4 runs (110 to 230 atoms): 177 to 720 s each on 16 vCPUs (AMD EPYC, Intel Xeon).", "r²SCAN single point in our DFT code (230 atoms): 908 s on 16 vCPUs (AMD EPYC).", "r²SCAN single point in our DFT code, 3 runs (110 to 202 atoms): 76 to 246 s each on 16 vCPUs (AMD EPYC, Intel Xeon)."]}